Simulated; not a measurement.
{"formula": "Pd5SnP", "space_group": "P4/mmm", "property": "orbital make-up of the electronic states", "method": {"name": "r²SCAN, with Löwdin's projections of the states", "program": "our DFT code", "known_error": "In our tests on 61 crystals, our DFT code and VASP agreed within 0.05 eV on a centre and 1 point on a share nine times in ten, but another choice of orbitals often changes a share by 10 to 60% of itself, and typically moves a centre by 0.1 eV, or by 0.3 for an early metal's d and 0.7 for a metal's p."}, "notes": ["Our DFT code projects the states on free atoms' orbitals, made orthogonal by Löwdin's method, and our own script averages over energy, so counts and shares are approximate.", "A shell's centre is the mean energy of the middle 80% of its filled states, over all its element's atoms, and its marks are the means around their 10% and 90% points. Its count includes its share of the bonds, so a formally empty shell has one too.", "Energies are from the Fermi level, and states are counted down to −12 eV, or −17 for Sn 5s, Sn 5p and P 3p. A shell may have gaps between its marks, so its centre is a mean and needn't be a level. Weight in a distant band can pull a mark far out, and the centre too.", "Densities of states are of both spins, and are converged to about 5%, except beside narrow peaks and in dips. Those at the Fermi level are averaged over about 0.1 eV, so beside a steep edge they take in its tail.", "The rest of the states lies in shells that aren't named, such as most elements' outer s, or in no orbital, as between the atoms. Most metals' empty p shells aren't projected on, so their neighbours' counts and shares take in part of that weight.", "These states are calculated without spin–orbit coupling, which would split Sn 5p."], "values": {"filled_shells": {"Pd 4d": {"electrons_per_atom": 9.3, "centre_eV": -3.55, "lower_mark_eV": -5.7, "upper_mark_eV": -1.8}, "Sn 5s": {"electrons_per_atom": 1.4, "centre_eV": -8.22, "lower_mark_eV": -9.9, "upper_mark_eV": -1.7}, "Sn 5p": {"electrons_per_atom": 2.6, "centre_eV": -4.39, "lower_mark_eV": -6.3, "upper_mark_eV": -1.0}, "P 3p": {"electrons_per_atom": 3.5, "centre_eV": -5.56, "lower_mark_eV": -7.1, "upper_mark_eV": -1.4}}, "states_at_the_fermi_level_per_eV_per_atom": 0.44, "mean_states_per_eV_per_atom_in_ranges_from_the_fermi_level": {"−1.5 to 0 eV": 0.37, "−0.3 to 0 eV": 0.32, "0 to 0.3 eV": 0.55, "0 to 1.5 eV": 0.42}, "shares_at_the_fermi_level_percent": {"Pd 4d": 52, "Sn 5p": 19, "P 3p": 14, "Sn 5s": 2, "the rest": 14}, "states_at_the_fermi_level_per_eV_per_atom_of_its_element": {"Pd 4d": 0.32, "Sn 5s": 0.051, "Sn 5p": 0.58, "P 3p": 0.43}}, "structure": {"cell": {"a": 3.963, "c": 6.955}, "sites": [["Pd", "1a", 0, 0, 0], ["Pd", "4i", 0, 0.5, 0.2988], ["Sn", "1c", 0.5, 0.5, 0], ["P", "1b", 0, 0, 0.5]], "relaxed_in": "r²SCAN", "starting_structure": "a calculated one from the Materials Project"}, "ground_state": {"method": "r²SCAN", "program": "our DFT code", "energy_above_hull_meV_per_atom": 0, "magnetic_order": "none"}, "notes_on_the_results": {"notes": ["Within 1.5 eV of the Fermi level the density of states, per eV and atom and averaged over about 0.1 eV, is highest (1.03) at the lower end of that range. Within 1.5 eV of the Fermi level it is lowest (0.11) at −0.70 eV."]}, "run_times": {"this_property": ["Our DFT code, r²SCAN single point with density of states (7 atoms, 405 k-points, 2,890-point k-mesh for the density of states): 20 s on 4 vCPUs (AMD EPYC)."]}}